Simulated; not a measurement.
{"title": "I₂ breaking the Ge–Ge chain bond of (*Ge)(*GeH)₂GeI, on Ge(110), with one H on each top Ge atom", "sort": "cleavage of a chain bond", "process": "chemical etching, by neutral molecules or atoms in a vacuum, with no ions, light or solvent", "equation": "(*Ge)(*GeH)₂GeI + I₂(g) → (*Ge)(*GeH)GeI₂ + *GeHI", "notation": "A star marks an atom that is bound to the rest of the solid, a dot a dangling bond, and (g) one molecule or atom in the gas.", "surface": "Ge(110), with one H on each top Ge atom. On the reacting Ge atom, I took the place of H.", "molecules": ["I₂, iodine"], "series": [{"series": "A molecule breaks one of a surface atom's bonds (the proton's relay: none; the surface: Ge(110), with one H on each top Ge atom; the site: 1; the bond: to *GeH (a chain bond); the atom's end groups: I; the atom's bonds to the solid: 3)", "what_changes": "the etchant", "here": "I₂"}, {"series": "A molecule breaks one of a surface atom's bonds (the etchant: I₂; the proton's relay: none; the surface: Ge(110), with one H on each top Ge atom; the site: 1; the atom's end groups: I; the atom's bonds to the solid: 3; the kind of bond: one to the solid)", "what_changes": "the bond", "here": "to *GeH (a chain bond)"}, {"series": "A molecule breaks one of a surface atom's bonds (the etchant: I₂; the proton's relay: none; the atom's end groups: I; the atom's bonds to the solid: 3; the kind of bond: one to the solid)", "what_changes": "the surface and its site, and where an atom has unlike bonds the one that breaks", "here": "Ge(110), with one H on each top Ge atom; site 1; (*Ge)(*GeH)₂GeI; bond to *GeH (a chain bond)"}, {"series": "A molecule breaks one of a surface atom's bonds (the etchant: I₂; the proton's relay: none; the surface: Ge(110), with one H on each top Ge atom; the site: 1; the atom's end groups at first: I; the kind of bond: one to the solid; the earlier steps' gas: HI)", "what_changes": "the number of earlier steps on that atom, and where an atom has unlike bonds the one that breaks", "here": "0, (*Ge)(*GeH)₂GeI, bond to *GeH (a chain bond)"}, {"series": "A molecule breaks one of a surface atom's bonds (the etchant: X₂; the proton's relay: none; the surface: Ge(110), with one H on each top Ge atom; the site: 1; the bond: to *GeH (a chain bond); the atom's end groups: X; the atom's bonds to the solid: 3)", "what_changes": "the halogen X", "here": "I"}], "method": {"slab": "The slab was cut from the bulk crystal, with 5 atomic layers and an H-capped back. The lowest layer and its H are held. For this record DFT relaxed all but the 24 held atoms of the slab's 84 (Ge₆₀H₂₃I), in a periodic cell of 12.00 by 11.31 Å at 90° (1.36 nm²) that is 25 Å high.", "dft": "Plane-wave PAW DFT, with a cutoff of 510 eV (around which the plane waves fade out), a 2×2 mesh of k-points shifted from Γ by 0.5 and 0.5 of a step, Gaussian smearing of 0.01 eV and a dipole correction. Each gas is one molecule in a box, at the same cutoff. Structures were converged on r²SCAN+rVV10's own forces, to 0.03 eV/Å unless a doubt says otherwise, by our optimiser, in which a learned potential only chooses the next point. Each energy is then a single point with a search for lower electronic states, magnetic ones included. The values in HSE06-D3(BJ), rev-vdW-DF2 and RPBE are such single points on r²SCAN+rVV10's structures, and not those methods' own minima or saddles. RPBE has no dispersion term, so can put a state that dispersion binds, as it does a large adsorbed molecule, far too high.", "search": "Paths were searched with the potential PET-MAD (PET-MAD-S 1.6, learned from r²SCAN without spin), with D3(BJ) added. From 2 choices of reacting atoms it relaxed 80 poses with the bonds half made, tried to climb from 1 of them to saddles, and drove the bonds from 26 other starts, and found 0 paths. A path, or another reaction altogether, may exist. Beside those counts, a second search from 21 new starts, with another learned potential, offered DFT no further path. Paths that begin after some other reaction were refused. That was so for 4 of the first search's tries, so another reaction may come first. Products with no other broken bond were also sought from every side of the bond. A further try sought open lines along which to lead the etchant to the bond, but none looked promising in PET-MAD, so DFT followed none.", "zero_point_terms": "They are harmonic, from the vibrations of 12 atoms at and around the reacting bonds, with all the others held.", "warnings": "The optimiser's points go through the program's interface for dynamics, which can warn of a trajectory's energy whenever the search jumps to an unrelated structure. A real change of electronic state at a given structure shows against its single point, and is then listed as a doubt."}, "known_errors": ["Where 17 saddles from the same search were set against experiments, mostly for small molecules on silicon and metals, r²SCAN+rVV10's energy from the gas was off by 0.38 eV on average (70% of their mean size), and too low in 16. Against seven measured activation energies of eliminations from silanes, halodisilanes and germanes in the gas, r²SCAN+rVV10 with zero-point terms was off by 0.18 eV on average (8%), and missed our mark on the changes between like reactions (0.28 eV off, or about 100% of their mean size). On those molecules ωB97M-V (7%) and CCSD(T) (5%) met our marks. The highest step of one atom's removal didn't predict the measured activation energies of eight whole etches of Si and SiO₂, and missed our mark. Three of those, all by halogens or their atoms, had a stage for which no path to a stable product was found, and the other five were off by 0.8 eV on average (about 80%).", "In a random 44 steps with a whole barrier, a harder search from another seed moved that by a mean 0.04 eV (3%), and lowered no highest saddle by over 0.05 eV, but in two it found only a barrier 0.3 or 0.5 eV (5 or 48%) higher. Of eight with a partial or stray path, it lowered one by 1.05 eV (75% of those barriers' mean). Of 11 with no barrier, it gave a saddle in one. ", "Energies are electronic ones, extrapolated to no smearing, with no zero-point, thermal or entropy terms and no spin–orbit coupling. They hold for this slab and coverage, and the slab's size wasn't varied for this case."], "doubts": ["In this step both of the molecule's halves form new bonds. A step in which one atom is taken and the rest escapes as a radical wasn't searched, and may be easier.", "Some of these results are doubtful; see the notes after them."], "reacting_bonds": {"mechanism_searched": "The reacting Ge atom gains I, and the Ge atom from which it parts gains I.", "where_the_product's_search_began": "directly", "bonds_to_form": ["Ge49–I85", "Ge55–I86"], "bonds_to_break": ["I85–I86", "Ge49–Ge55"]}, "outcome": "No path for this step was found, so the barrier is unknown. The search ended thus: “The search with the potential found no path.” The product is the lowest that a separate search with the potential found, relaxed by DFT. That was the first search's, and a lower one was then found.", "values": [{"quantity": "barrier", "definition": "No path was found.", "eV": null}, {"quantity": "reaction energy, with further reactions", "definition": "The energy of the surface after the step less that of the reactants apart. It's negative where the step releases energy. It isn't that of the equation as written, since other bonds have changed too (in the surface after the step, Ge45–Ge49 parted).", "eV": {"r²SCAN+rVV10": 0.9, "HSE06-D3(BJ)": 0.81, "rev-vdW-DF2": 0.63, "RPBE": 1.32}, "agreement": "The slab's 3 methods with dispersion agree on the sign, and span 0.27 eV, or 30% of r²SCAN+rVV10's value. RPBE, without dispersion, has the same sign as r²SCAN+rVV10.", "zero_point_term_to_add_eV": {"r²SCAN+rVV10": 0.01}}, {"quantity": "reaction energy to the lowest product found", "definition": "The same equation's energy, to the lowest product found, which was built from another halogen's product of this step, and relaxed by DFT. No path to that product was calculated. This case's series take this value. Its route or site: directly. In it Ge49 is bonded to Ge55, I84, Ge45 and I85; Ge57 is bonded to H80, Ge40, Ge51 and I86; I85 is bonded to Ge49; I86 is bonded to Ge57.", "eV": {"r²SCAN+rVV10": 0.41, "HSE06-D3(BJ)": 0.15, "rev-vdW-DF2": 0.38, "RPBE": 1.38}, "agreement": "The slab's 3 methods with dispersion agree on the sign, and span 0.26 eV, or 63% of r²SCAN+rVV10's value. RPBE, without dispersion, has the same sign as r²SCAN+rVV10."}], "states": {"about": "All of these are r²SCAN+rVV10's, unless a key names another method. An atom's number is its place in the cell, and a bonded neighbour is any atom within about 1.3 times the sum of the covalent radii, which at a saddle can be a mere contact. Energies count from the surface before the step, with any arriving gas far away. Stiff vibrations are the harmonic ones above 1300 cm⁻¹, of the atoms around the reacting bonds alone. Bader's charges are left out where their basins were doubtful, and on a slab with covalent bonds between like atoms, where their signs can mislead. Löwdin's are on another scale, and are too positive by the electrons that their orbitals miss, as their mean shows. A slab's gap and edges are those of the whole thin slab at its k-points, surface states and underside included, so they aren't the material's own. Those points omit Γ, so they can overstate even the slab's gap, and serve only to compare states. Where a molecule has no bound empty level, its LUMO is a state of its box. The dipole is the whole cell's, and is positive where its positive end is on top.", "in_order": [{"state": "the surface before the step", "is": "a minimum", "lengths_Å": {"Ge49–Ge55": 2.43}, "stiff_vibrations_per_cm": [2051, 2052, 2055], "bonded_neighbours_Å": {"Ge49": "Ge57 2.43, Ge55 2.43, Ge45 2.45, I84 2.57", "Ge55": "H78 1.54, Ge53 2.43, Ge49 2.43, Ge38 2.43"}, "loewdin_charges_e": {"Ge49": 0.14, "Ge55": 0.09, "mean of all atoms": 0.03}, "gap_eV": {"r²SCAN+rVV10": 2.06, "HSE06-D3(BJ)": 2.44}, "band_edges_from_the_vacuum_eV": {"r²SCAN+rVV10": {"highest_filled": -5.19, "lowest_empty": -3.12}, "HSE06-D3(BJ)": {"highest_filled": -5.36, "lowest_empty": -2.93}}, "dipole_e_Å": -0.17}, {"state": "the arriving gas", "is": "a molecule of I₂", "lengths_Å": {"I85–I86": 2.67}, "bonded_neighbours_Å": {"I85": "I86 2.67", "I86": "I85 2.67"}, "loewdin_charges_e": {"I85": 0.04, "I86": 0.04, "mean of all atoms": 0.04}, "homo_lumo_gap_eV": {"r²SCAN+rVV10": 2.19, "HSE06-D3(BJ)": 2.99}}, {"state": "the surface after the step", "is": "a minimum", "energy_eV": 0.9, "lengths_Å": {"Ge49–I85": 2.55, "Ge55–I86": 2.71, "I85–I86": 4.02, "Ge49–Ge55": 4.17}, "stiff_vibrations_per_cm": [2007, 2036, 2066], "bonded_neighbours_Å": {"Ge49": "Ge57 2.48, I84 2.52, I85 2.55, I86 2.68", "Ge55": "H78 1.55, Ge53 2.42, Ge38 2.44, I86 2.71", "I85": "Ge49 2.55", "I86": "Ge49 2.68, Ge55 2.71"}, "loewdin_charges_e": {"Ge49": 0.3, "Ge55": 0.17, "I85": -0.1, "I86": 0.16, "mean of all atoms": 0.03}, "gap_eV": {"r²SCAN+rVV10": 0.94, "HSE06-D3(BJ)": 1.3}, "band_edges_from_the_vacuum_eV": {"r²SCAN+rVV10": {"highest_filled": -4.9, "lowest_empty": -3.96}, "HSE06-D3(BJ)": {"highest_filled": -5.05, "lowest_empty": -3.75}}, "dipole_e_Å": 0.05, "other_bonds_since_the_reactants": "Ge49–I86 formed, and Ge45–Ge49 parted"}]}, "structures": {"about": "Positions in Å of the reacting groups and the atoms that hold them, with the vacuum along +z. The minima and saddles are r²SCAN+rVV10's. The slab is periodic in its plane, so two bonded atoms may be printed a cell apart.", "the surface before the step": "Ge38 3.99 4.26 13.20; Ge45 6.00 -0.03 13.24; Ge49 6.00 1.51 15.14; Ge53 2.00 1.43 15.20; Ge55 3.97 2.85 15.18; Ge57 8.03 2.85 15.18; H78 4.00 3.73 16.44; I84 6.00 0.26 17.39", "the surface after the step": "Ge38 4.03 4.32 13.14; Ge45 6.03 0.32 13.59; Ge49 6.94 2.18 17.10; Ge53 1.95 1.29 15.19; Ge55 3.37 3.25 15.23; Ge57 8.32 3.04 15.23; H78 2.40 4.29 15.84; I84 5.98 -0.13 17.46; I85 8.27 2.73 19.21; I86 4.74 3.64 17.53"}, "notes_on_the_results": {"doubts": ["By the surface after the step, Ge45–Ge49 parted too. The equation doesn't show that, and the energies include it.", "In the surface after the step I86 bridges Ge49 and Ge55, which the equation doesn't show."]}, "run_times": ["r²SCAN+rVV10 relaxation, with the learned potential PET-MAD choosing the steps, 11 runs (84 to 86 atoms): 62 to 452 s each on 16 vCPUs (AMD EPYC, AMD EPYC 9755, Intel Xeon).", "r²SCAN+rVV10 single point, with a search for lower electronic states, 11 runs (84 to 86 atoms): 127 to 338 s each on 16 vCPUs (AMD EPYC, AMD EPYC 9755, Intel Xeon).", "search for the step's paths with the learned potential PET-MAD and D3(BJ), 2 runs (86 atoms): 2,367 to 2,570 s each on 16 vCPUs (AMD EPYC, Intel Xeon).", "starts for a second search with the learned potential PET-MAD and D3(BJ), 2 runs (86 atoms): 175 to 243 s each on 8 vCPUs (AMD EPYC).", "searches for saddles and their ends with a learned potential, and not DFT, 2 runs (86 atoms): 24 to 197 s each on one shared H100.", "search for the lowest product with the learned potential PET-MAD and D3(BJ), 2 runs (86 atoms): 140 to 216 s each on 16 vCPUs (AMD EPYC, Intel Xeon).", "r²SCAN+rVV10 relaxation of a molecule in the DFT code, with the learned potential PET-MAD choosing the steps (2 atoms): 13 s on 8 vCPUs (AMD EPYC).", "r²SCAN+rVV10 single point of a molecule in the DFT code, with a search for lower electronic states (2 atoms): 11 s on 8 vCPUs (AMD EPYC).", "rev-vdW-DF2 single point of a molecule in the DFT code, with a search for lower electronic states (2 atoms): 9 s on 8 vCPUs (AMD EPYC).", "RPBE single point of a molecule in the DFT code, with a search for lower electronic states (2 atoms): 6 s on 8 vCPUs (AMD EPYC).", "HSE06-D3(BJ) single point of a molecule in the DFT code, with a search for lower electronic states (2 atoms): 19 s on 8 vCPUs (AMD EPYC 9755).", "rev-vdW-DF2 single point, with a search for lower electronic states, 6 runs (84 to 86 atoms): 91 to 282 s each on 16 vCPUs (AMD EPYC, AMD EPYC 9755, Intel Xeon).", "RPBE single point, with a search for lower electronic states, 6 runs (84 to 86 atoms): 84 to 250 s each on 16 vCPUs (AMD EPYC, AMD EPYC 9755, Intel Xeon, Intel Xeon Platinum 8259CL).", "HSE06-D3(BJ) single point, with a search for lower electronic states, 6 runs (84 to 86 atoms): 23 to 32 s each on one H100.", "r²SCAN+rVV10 force constants by finite differences in the DFT code, 5 runs (84 to 86 atoms): 760 to 2,139 s each on 16 vCPUs (AMD EPYC, Intel Xeon).", "r²SCAN+rVV10 force constants by finite differences in the DFT code (2 atoms): 20 s on 8 vCPUs (AMD EPYC).", "r²SCAN+rVV10 search for saddles and their ends in the DFT code, with the learned potential PET-MAD choosing the steps (86 atoms): 19,440 s on 16 vCPUs (Intel Xeon).", "ωB97M-V single point of a molecule in the DFT code, with a search for lower electronic states (2 atoms): 84 s on 8 vCPUs (AMD EPYC 9755).", "ωB97M-V single point, with a search for lower electronic states, 3 runs (84 to 86 atoms): 70 to 73 s each on one H100.", "search for open lines to the bond with the learned potential PET-MAD and D3(BJ) (86 atoms): 318 s on 16 vCPUs (Intel Xeon).", "search for an intact product with the learned potential PET-MAD and D3(BJ) (86 atoms): 542 s on 16 vCPUs (AMD EPYC)."]}